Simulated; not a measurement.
{"material": "IrSn₂ on Si(001)", "family": "metallic compounds on silicon and germanium", "design": {"semiconductor": "Si", "face": "(001)", "contact": "IrSn2"}, "name": "IrSn₂ on Si(001)", "semiconductor": "Si", "semiconductor_face": "(001)", "contact": "IrSn2", "contact_structure": "relaxed from COD 9009019", "contact_space_group": "Fm-3m", "spin": "none, so any magnetic order is left out", "terminating_element": null, "segregated_element": null, "method": "Periodic cells of alternating semiconductor and contact, each with two interfaces and its own orientation of the contact, which takes the strain. The learned potential PET-MAD chose each cell's endings and arrangement. Our DFT code then relaxed all but the semiconductor's middle in r²SCAN (PAW, 480 eV). A barrier joins r²SCAN's Fermi level to the bulk's HSE06 band edges through the electrostatic potential in that middle, with spin–orbit coupling in the valence edge. It and the interface energy are means of the cell's two interfaces. The interface energy is against the bulk semiconductor and the strained contact, whose strain energy is the learned potential's, at the chemical potentials given, which are in the middle of any range that is left free, and against the pure element for any added atoms. That with no reservoir has each cell at the potentials that favour it least, of those that the two crystals allow. A relaxation has settled once its forces are under 0.12 eV/Å and the next step promises under 0.03 eV, or once they are under 0.35 eV/Å and two steps have gained under 0.03 eV.", "check_against_measurements": {"summary": "This method failed its comparison with measurements on such contacts. Against published barriers of 12 compound contacts on Si and Ge, half of them sputtered nitrides and most with one reading, it was 0.30 eV off (root mean square). The difference between two contacts was 0.36 eV off, which is worse than the 0.26 eV of predicting none, and had the right sign in only 7 of 18 pairs that differ by 0.2 eV or more. Three of the nitrides, including the worst miss, had an amorphous layer at the interface, which the calculation lacks, but it fails without them too. SiGe and interface energies are unchecked. So these values are this method's, and aren't known to be a real contact's.", "properties": {}}, "notes": ["every interface is clean and at 0 K; the search lets the outer 3 to 4 Å of each crystal mix, which for a reactive metal can take up most or all of the contact, as that may be only 11 Å thick", "the search is short and can miss the lowest arrangement, and the barriers have no image lowering or band bending", "the k-mesh is shifted to leave out the zone's centre, so states at a band's very edge aren't sampled; a negative barrier means that the Fermi level lies in the band, and its size is rough", "VASP supplied the band edges' small steps from the k-mesh to the true extrema, and the spin–orbit shift"], "electron_barrier_eV": 0.73, "hole_barrier_eV": 0.39, "hse06_band_gap_eV": 1.12, "interface_energy_J_per_m2": 0.47, "interface_energy_with_no_reservoir_J_per_m2": 0.67, "values_are": "means over the cells", "cells_without_a_result": 0, "barrier_standard_error_eV": 0.08, "barrier_standard_error_is": "from the 0.14 eV by which such a contact's cells usually scatter", "chemical_potentials_against_the_elements_eV": {"Si": 0.0, "Ir": -0.57, "Sn": -0.29}, "cells": [{"contact_face": "(111)", "contact_strains_percent": [2.5, -1.3], "area_angstrom2": 88.8, "formula": "Ir20Si106Sn30", "electron_barrier_eV": 0.68, "hole_barrier_eV": 0.44, "interface_energy_J_per_m2": 0.4, "rough_electron_barriers_at_the_semiconductors_upper_and_lower_faces_from_the_field_in_its_middle_eV": [0.86, 0.51], "k_mesh": [4, 2, 1], "largest_force_eV_per_angstrom": 0.061, "relaxation_settled": true, "thickest_mixed_layer_angstrom": 0.0, "contact_atoms": 50, "contact_atoms_over_3.6_angstrom_from_the_semiconductors": 30, "structure_from_the_learned_potential": {"lattice_angstrom": [[-7.693, 0.0, 0.0], [-3.846, -11.539, 0.0], [0.792, 4.144, 35.695]], "species": ["Sn", "Sn", "Sn", "Sn", "Sn", "Sn", "Sn", "Sn", "Sn", "Sn", "Ir", "Ir", "Ir", "Ir", "Ir", "Si", "Si", "Si", "Si", "Si", "Si", "Si", "Si", "Si", "Si", "Si", "Si", "Si", "Si", "Si", "Si", "Si", "Si", "Si", "Si", "Si", "Si", "Si", "Si", "Si", "Si", "Si", "Si", "Si", "Si", "Si", "Si", "Si", "Si", "Si", "Si", "Si", "Si", "Si", "Si", "Si", "Si", "Si", "Si", "Si", "Si", "Si", "Si", "Si", "Si", "Si", "Si", "Si", "Si", "Si", "Si", "Si", "Si", "Si", "Si", "Si", "Si", "Si", "Si", "Si", "Si", "Si", "Si", "Si", "Si", "Si", "Si", "Si", "Si", "Si", "Si", "Si", "Si", "Si", "Si", "Si", "Si", "Si", "Si", "Si", "Si", "Si", "Si", "Si", "Si", "Si", "Si", "Si", "Si", "Si", "Si", "Si", "Si", "Si", "Si", "Si", "Si", "Si", "Si", "Si", "Si", "Ir", "Ir", "Ir", "Ir", "Ir", "Sn", "Sn", "Sn", "Sn", "Sn", "Sn", "Sn", "Sn", "Sn", "Sn", "Ir", "Ir", "Ir", "Ir", "Ir", "Sn", "Sn", "Sn", "Sn", "Sn", "Sn", "Sn", "Sn", "Sn", "Sn", "Ir", "Ir", "Ir", "Ir", "Ir"], "cartesian_positions_angstrom": [[-7.979, -8.376, -15.345], [-4.242, -10.759, -15.268], [-4.287, -5.996, -15.251], [-8.132, -3.821, -15.214], [-4.243, -1.414, -15.192], [-9.367, -6.201, -13.423], [-9.332, -10.498, -13.43], [-5.106, -8.415, -13.394], [-1.542, -1.607, -13.329], [-5.66, -3.62, -13.3], [-7.684, -8.476, -12.653], [-4.269, -5.923, -12.44], [-4.248, -10.83, -12.451], [-4.218, -1.416, -12.396], [-8.177, -4.021, -12.153], [-6.731, -6.182, -12.178], [-6.748, -10.813, -12.085], [-2.982, -3.77, -11.979], [-6.526, -0.953, -11.78], [-3.19, -7.423, -10.984], [-8.511, -7.468, -10.718], [-3.834, -9.638, -10.395], [-7.639, -2.454, -10.324], [-3.824, -2.255, -10.203], [-7.597, -9.574, -10.203], [-3.969, -5.161, -10.129], [-7.766, -5.274, -10.122], [-1.846, -1.938, -8.941], [-9.628, -9.758, -8.95], [-5.77, -2.139, -8.845], [-5.666, -9.528, -8.879], [-2.023, -5.71, -8.82], [-5.838, -5.612, -8.764], [-5.738, -11.523, -7.569], [-9.628, -7.754, -7.564], [-5.768, -0.112, -7.555], [-5.758, -7.633, -7.513], [-1.937, -3.784, -7.446], [-5.78, -3.844, -7.297], [-7.702, -7.691, -6.158], [-7.734, -3.842, -6.064], [-3.837, -7.683, -6.141], [-3.823, -3.836, -6.062], [-3.832, -0.018, -6.175], [0.01, -0.012, -6.157], [-7.693, -5.77, -4.76], [-7.693, -1.923, -4.76], [-3.846, -5.77, -4.76], [-3.846, -1.923, -4.76], [-7.693, -9.616, -4.76], [-3.846, -9.616, -4.76], [-5.77, -9.616, -3.4], [-5.77, -5.77, -3.4], [-9.616, -9.616, -3.4], [-1.923, -5.77, -3.4], [-1.923, -1.923, -3.4], [-5.77, -1.923, -3.4], [-5.77, -7.693, -2.04], [-5.77, -3.846, -2.04], [-9.616, -7.693, -2.04], [-1.923, -3.846, -2.04], [-1.923, 0.0, -2.04], [-5.77, 0.0, -2.04], [0.0, 0.0, -0.68], [-3.846, -7.693, -0.68], [-3.846, 0.0, -0.68], [-7.693, -7.693, -0.68], [-7.693, -3.846, -0.68], [-3.846, -3.846, -0.68], [-3.846, -9.616, 0.68], [-3.846, -5.77, 0.68], [-7.693, -9.616, 0.68], [-7.693, -5.77, 0.68], [-7.693, -1.923, 0.68], [-3.846, -1.923, 0.68], [-5.77, -1.923, 2.04], [-9.616, -9.616, 2.04], [-1.923, -1.923, 2.04], [-5.77, -9.616, 2.04], [-5.77, -5.77, 2.04], [-1.923, -5.77, 2.04], [-5.77, 0.0, 3.4], [-9.616, -7.693, 3.4], [-1.923, 0.0, 3.4], [-5.77, -7.693, 3.4], [-5.77, -3.846, 3.4], [-1.923, -3.846, 3.4], [-3.846, -3.846, 4.76], [-3.846, 0.0, 4.76], [-7.693, -3.846, 4.76], [0.0, 0.0, 4.76], [-3.846, -7.693, 4.76], [-7.693, -7.693, 4.76], [-3.801, -1.924, 6.066], [-7.682, -9.627, 6.172], [-7.702, -1.924, 6.04], [-3.877, -9.628, 6.158], [-3.836, -5.76, 6.172], [-7.724, -5.759, 6.158], [-5.764, -1.926, 7.296], [-1.883, -1.928, 7.426], [-5.792, -5.7, 7.512], [-9.638, -9.691, 7.514], [-9.618, -5.801, 7.613], [-5.77, -9.593, 7.615], [-5.806, -0.158, 8.781], [-5.806, -3.697, 8.781], [-1.838, -0.086, 8.903], [-1.836, -3.771, 8.903], [-5.83, -7.565, 8.917], [-9.68, -7.828, 8.92], [-3.837, -0.7, 9.994], [-3.836, -3.159, 9.995], [-7.61, -0.65, 10.239], [-7.61, -3.206, 10.24], [-7.75, -7.849, 10.3], [-3.906, -7.549, 10.305], [-4.821, -9.351, 11.563], [-8.665, -6.052, 11.566], [-8.587, -11.092, 11.914], [-4.736, -4.305, 11.919], [-3.756, -1.931, 12.159], [-7.143, -9.162, 12.221], [-3.296, -6.235, 12.224], [-11.0, -11.033, 12.313], [-7.149, -4.367, 12.311], [-5.959, -6.761, 13.068], [-9.808, -8.64, 13.066], [-5.913, -11.503, 13.115], [-2.06, -3.892, 13.106], [-6.284, -1.929, 13.132], [-3.386, -6.455, 14.962], [-7.238, -8.948, 14.964], [-3.544, -1.927, 14.989], [-11.083, -11.089, 15.052], [-7.219, -4.317, 15.051], [-9.821, -8.783, 15.876], [-5.961, -6.628, 15.876], [-2.143, -4.179, 15.871], [-6.055, -1.928, 15.914], [-6.011, -11.217, 15.89], [-4.722, -4.254, 16.819], [-0.919, -1.925, 16.804], [-8.596, -11.138, 16.848], [-4.718, -8.882, 16.818], [-8.562, -6.534, 16.79], [-9.821, -8.833, 18.636], [-5.954, -6.583, 18.622], [-2.087, -4.234, 18.631], [-5.98, -1.918, 18.635], [-6.019, -11.157, 18.643], [-8.612, -11.103, 19.618], [-4.716, -8.913, 19.586], [-8.545, -6.525, 19.533], [-4.623, -4.244, 19.545], [-0.884, -1.939, 19.561]]}, "structure_relaxed_in_r2scan": {"lattice_angstrom": [[-7.693, 0.0, 0.0], [-3.846, -11.539, 0.0], [0.777, 4.171, 35.689]], "species": ["Sn", "Sn", "Sn", "Sn", "Sn", "Sn", "Sn", "Sn", "Sn", "Sn", "Ir", "Ir", "Ir", "Ir", "Ir", "Si", "Si", "Si", "Si", "Si", "Si", "Si", "Si", "Si", "Si", "Si", "Si", "Si", "Si", "Si", "Si", "Si", "Si", "Si", "Si", "Si", "Si", "Si", "Si", "Si", "Si", "Si", "Si", "Si", "Si", "Si", "Si", "Si", "Si", "Si", "Si", "Si", "Si", "Si", "Si", "Si", "Si", "Si", "Si", "Si", "Si", "Si", "Si", "Si", "Si", "Si", "Si", "Si", "Si", "Si", "Si", "Si", "Si", "Si", "Si", "Si", "Si", "Si", "Si", "Si", "Si", "Si", "Si", "Si", "Si", "Si", "Si", "Si", "Si", "Si", "Si", "Si", "Si", "Si", "Si", "Si", "Si", "Si", "Si", "Si", "Si", "Si", "Si", "Si", "Si", "Si", "Si", "Si", "Si", "Si", "Si", "Si", "Si", "Si", "Si", "Si", "Si", "Si", "Si", "Si", "Si", "Ir", "Ir", "Ir", "Ir", "Ir", "Sn", "Sn", "Sn", "Sn", "Sn", "Sn", "Sn", "Sn", "Sn", "Sn", "Ir", "Ir", "Ir", "Ir", "Ir", "Sn", "Sn", "Sn", "Sn", "Sn", "Sn", "Sn", "Sn", "Sn", "Sn", "Ir", "Ir", "Ir", "Ir", "Ir"], "cartesian_positions_angstrom": [[-7.971, -8.418, -15.335], [-4.238, -10.768, -15.25], [-4.262, -6.01, -15.232], [-8.117, -3.849, -15.19], [-4.23, -1.451, -15.181], [-9.361, -6.229, -13.451], [-9.32, -10.547, -13.466], [-5.161, -8.416, -13.416], [-1.57, -1.608, -13.352], [-5.646, -3.601, -13.32], [-7.741, -8.51, -12.639], [-4.303, -5.945, -12.438], [-4.277, -10.817, -12.461], [-4.266, -1.363, -12.376], [-8.209, -4.018, -12.182], [-6.752, -6.179, -12.18], [-6.759, -10.817, -12.076], [-2.982, -3.796, -11.955], [-6.548, -0.886, -11.715], [-3.203, -7.439, -10.986], [-8.498, -7.451, -10.713], [-3.833, -9.667, -10.402], [-7.65, -2.461, -10.338], [-3.846, -2.21, -10.201], [-7.609, -9.549, -10.192], [-3.966, -5.187, -10.128], [-7.754, -5.234, -10.13], [-1.853, -1.926, -8.958], [-9.639, -9.77, -8.947], [-5.79, -2.15, -8.838], [-5.666, -9.533, -8.884], [-2.014, -5.706, -8.819], [-5.844, -5.615, -8.761], [-5.736, -11.523, -7.57], [-9.631, -7.766, -7.562], [-5.773, -0.118, -7.551], [-5.754, -7.64, -7.514], [-1.924, -3.776, -7.454], [-5.771, -3.85, -7.291], [-7.702, -7.688, -6.162], [-7.732, -3.841, -6.061], [-3.838, -7.679, -6.14], [-3.812, -3.84, -6.062], [-3.832, -0.02, -6.178], [0.008, -0.014, -6.154], [-7.693, -5.77, -4.76], [-7.693, -1.923, -4.76], [-3.846, -5.77, -4.76], [-3.846, -1.923, -4.76], [-7.693, -9.616, -4.76], [-3.846, -9.616, -4.76], [-5.77, -9.616, -3.4], [-5.77, -5.77, -3.4], [-9.616, -9.616, -3.4], [-1.923, -5.77, -3.4], [-1.923, -1.923, -3.4], [-5.77, -1.923, -3.4], [-5.77, -7.693, -2.04], [-5.77, -3.846, -2.04], [-9.616, -7.693, -2.04], [-1.923, -3.846, -2.04], [-1.923, 0.0, -2.04], [-5.77, 0.0, -2.04], [0.0, 0.0, -0.68], [-3.846, -7.693, -0.68], [-3.846, 0.0, -0.68], [-7.693, -7.693, -0.68], [-7.693, -3.846, -0.68], [-3.846, -3.846, -0.68], [-3.846, -9.616, 0.68], [-3.846, -5.77, 0.68], [-7.693, -9.616, 0.68], [-7.693, -5.77, 0.68], [-7.693, -1.923, 0.68], [-3.846, -1.923, 0.68], [-5.77, -1.923, 2.04], [-9.616, -9.616, 2.04], [-1.923, -1.923, 2.04], [-5.77, -9.616, 2.04], [-5.77, -5.77, 2.04], [-1.923, -5.77, 2.04], [-5.77, 0.0, 3.4], [-9.616, -7.693, 3.4], [-1.923, 0.0, 3.4], [-5.77, -7.693, 3.4], [-5.77, -3.846, 3.4], [-1.923, -3.846, 3.4], [-3.846, -3.846, 4.76], [-3.846, 0.0, 4.76], [-7.693, -3.846, 4.76], [0.0, 0.0, 4.76], [-3.846, -7.693, 4.76], [-7.693, -7.693, 4.76], [-3.796, -1.923, 6.074], [-7.676, -9.627, 6.174], [-7.701, -1.923, 6.04], [-3.874, -9.628, 6.154], [-3.833, -5.76, 6.175], [-7.722, -5.758, 6.154], [-5.764, -1.924, 7.301], [-1.876, -1.921, 7.434], [-5.794, -5.699, 7.513], [-9.637, -9.685, 7.511], [-9.607, -5.805, 7.612], [-5.76, -9.579, 7.612], [-5.811, -0.143, 8.794], [-5.811, -3.702, 8.796], [-1.82, -0.067, 8.908], [-1.822, -3.776, 8.908], [-5.825, -7.557, 8.93], [-9.669, -7.83, 8.932], [-3.82, -0.704, 9.98], [-3.819, -3.134, 9.98], [-7.61, -0.656, 10.256], [-7.612, -3.184, 10.253], [-7.738, -7.827, 10.32], [-3.895, -7.562, 10.314], [-4.823, -9.388, 11.552], [-8.683, -6.005, 11.549], [-8.588, -11.099, 11.91], [-4.748, -4.302, 11.902], [-3.746, -1.932, 12.134], [-7.141, -9.195, 12.215], [-3.3, -6.202, 12.216], [-10.984, -11.026, 12.319], [-7.141, -4.372, 12.306], [-5.966, -6.757, 13.067], [-9.811, -8.639, 13.059], [-5.924, -11.514, 13.117], [-2.076, -3.883, 13.114], [-6.28, -1.931, 13.116], [-3.4, -6.478, 14.934], [-7.248, -8.922, 14.941], [-3.57, -1.926, 14.961], [-11.088, -11.095, 15.035], [-7.231, -4.309, 15.023], [-9.836, -8.786, 15.855], [-5.977, -6.625, 15.858], [-2.158, -4.197, 15.842], [-6.104, -1.931, 15.886], [-6.009, -11.213, 15.847], [-4.738, -4.263, 16.797], [-0.935, -1.933, 16.799], [-8.598, -11.134, 16.818], [-4.735, -8.895, 16.8], [-8.579, -6.536, 16.768], [-9.83, -8.84, 18.617], [-5.955, -6.582, 18.616], [-2.106, -4.244, 18.609], [-5.977, -1.902, 18.612], [-6.014, -11.158, 18.617], [-8.596, -11.108, 19.611], [-4.72, -8.912, 19.583], [-8.556, -6.557, 19.518], [-4.626, -4.195, 19.547], [-0.876, -1.96, 19.553]]}}, {"contact_face": "(111)", "contact_strains_percent": [-1.3, -2.4], "area_angstrom2": 118.4, "formula": "Ir30Si132Sn42", "electron_barrier_eV": 0.78, "hole_barrier_eV": 0.34, "interface_energy_J_per_m2": 0.42, "rough_electron_barriers_at_the_semiconductors_upper_and_lower_faces_from_the_field_in_its_middle_eV": [0.85, 0.71], "depth_of_the_deepest_atom_whose_bonding_differs_from_the_bulks_angstrom": 3.6, "k_mesh": [4, 2, 1], "largest_force_eV_per_angstrom": 0.099, "relaxation_settled": true, "thickest_mixed_layer_angstrom": 1.3, "contact_atoms": 72, "contact_atoms_over_3.6_angstrom_from_the_semiconductors": 42, "structure_from_the_learned_potential": {"lattice_angstrom": [[-7.693, 0.0, 0.0], [-3.846, -15.386, 0.0], [1.558, 2.58, 34.57]], "species": ["Sn", "Sn", "Sn", "Sn", "Sn", "Sn", "Sn", "Sn", "Sn", "Sn", "Sn", "Sn", "Sn", "Sn", "Ir", "Ir", "Ir", "Ir", "Ir", "Ir", "Ir", "Si", "Si", "Si", "Si", "Si", "Si", "Si", "Si", "Si", "Si", "Si", "Si", "Si", "Si", "Si", "Si", "Si", "Si", "Si", "Si", "Si", "Si", "Si", "Si", "Si", "Si", "Si", "Si", "Si", "Si", "Si", "Si", "Si", "Si", "Si", "Si", "Si", "Si", "Si", "Si", "Si", "Si", "Si", "Si", "Si", "Si", "Si", "Si", "Si", "Si", "Si", "Si", "Si", "Si", "Si", "Si", "Si", "Si", "Si", "Si", "Si", "Si", "Si", "Si", "Si", "Si", "Si", "Si", "Si", "Si", "Si", "Si", "Si", "Si", "Si", "Si", "Si", "Si", "Si", "Si", "Si", "Si", "Si", "Si", "Si", "Si", "Si", "Si", "Si", "Si", "Si", "Si", "Si", "Si", "Si", "Si", "Si", "Si", "Si", "Si", "Si", "Si", "Si", "Si", "Si", "Si", "Si", "Si", "Si", "Si", "Si", "Si", "Si", "Si", "Si", "Si", "Si", "Si", "Si", "Si", "Ir", "Si", "Si", "Si", "Si", "Ir", "Si", "Si", "Si", "Si", "Si", "Ir", "Si", "Si", "Si", "Ir", "Ir", "Ir", "Ir", "Ir", "Ir", "Sn", "Sn", "Sn", "Sn", "Sn", "Sn", "Sn", "Sn", "Sn", "Sn", "Sn", "Sn", "Sn", "Sn", "Ir", "Ir", "Ir", "Ir", "Ir", "Ir", "Ir", "Sn", "Sn", "Sn", "Sn", "Sn", "Sn", "Sn", "Sn", "Sn", "Sn", "Sn", "Sn", "Sn", "Sn", "Ir", "Ir", "Ir", "Ir", "Ir", "Ir", "Ir"], "cartesian_positions_angstrom": [[-4.318, -3.849, -15.376], [-8.206, -6.055, -15.214], [-0.477, -1.656, -15.255], [-4.327, -8.19, -15.164], [-8.209, -10.505, -15.162], [-4.369, -12.594, -15.208], [-8.142, -14.903, -15.233], [-5.567, -1.755, -13.474], [-5.589, -5.9, -13.463], [-1.88, -3.833, -13.417], [-5.664, -10.22, -13.272], [-9.447, -8.326, -13.263], [-9.527, -12.893, -13.372], [-5.58, -14.813, -13.359], [-8.298, -10.667, -12.397], [-4.437, -12.514, -12.445], [-8.169, -5.979, -12.396], [-0.456, -1.705, -12.411], [-4.389, -7.989, -12.296], [-8.196, -15.036, -12.32], [-4.369, -3.828, -12.184], [-6.89, -3.836, -11.935], [-2.96, -6.087, -11.907], [-2.954, -1.581, -11.895], [-2.927, -10.838, -11.728], [-6.822, -12.47, -11.881], [-6.736, -7.756, -11.572], [-10.59, -15.248, -11.643], [-3.826, -13.507, -10.335], [-7.666, -9.561, -10.344], [-7.691, -13.875, -10.255], [-3.834, -9.242, -10.298], [-7.768, -5.261, -10.135], [-7.766, -2.403, -10.142], [-3.906, -5.042, -10.002], [-3.901, -2.628, -9.995], [-9.597, -13.339, -8.945], [-5.74, -9.734, -8.96], [-5.737, -13.665, -8.922], [-9.58, -9.398, -8.931], [-5.831, -1.944, -8.846], [-5.828, -5.74, -8.848], [-1.946, -2.088, -8.749], [-1.952, -5.592, -8.752], [-9.63, -15.318, -7.564], [-5.775, -7.757, -7.574], [-9.588, -11.412, -7.574], [-5.744, -11.649, -7.576], [-1.914, -0.094, -7.478], [-1.913, -7.588, -7.484], [-5.82, -3.842, -7.427], [-1.933, -3.842, -7.266], [-3.865, -0.006, -6.149], [-7.671, -11.534, -6.172], [-7.671, -7.679, -6.141], [0.016, -0.013, -6.133], [-3.826, -11.543, -6.172], [-3.863, -7.685, -6.151], [-3.905, -3.846, -6.061], [-7.68, -3.846, -6.034], [-7.693, -13.462, -4.76], [-7.693, -9.616, -4.76], [-7.693, -5.77, -4.76], [-3.846, -13.462, -4.76], [-3.846, -9.616, -4.76], [-3.846, -5.77, -4.76], [-3.846, -1.923, -4.76], [-7.693, -1.923, -4.76], [-1.923, -1.923, -3.4], [-5.77, -13.462, -3.4], [-5.77, -9.616, -3.4], [-5.77, -1.923, -3.4], [-9.616, -13.462, -3.4], [-9.616, -9.616, -3.4], [-1.923, -5.77, -3.4], [-5.77, -5.77, -3.4], [-1.923, 0.0, -2.04], [-5.77, -11.539, -2.04], [-5.77, -7.693, -2.04], [-5.77, 0.0, -2.04], [-9.616, -11.539, -2.04], [-9.616, -7.693, -2.04], [-1.923, -3.846, -2.04], [-5.77, -3.846, -2.04], [-7.693, -3.846, -0.68], [0.0, 0.0, -0.68], [-3.846, -11.539, -0.68], [-3.846, -3.846, -0.68], [-3.846, 0.0, -0.68], [-7.693, -11.539, -0.68], [-7.693, -7.693, -0.68], [-3.846, -7.693, -0.68], [-7.693, -1.923, 0.68], [-3.846, -13.462, 0.68], [-3.846, -9.616, 0.68], [-3.846, -1.923, 0.68], [-7.693, -13.462, 0.68], [-7.693, -9.616, 0.68], [-7.693, -5.77, 0.68], [-3.846, -5.77, 0.68], [-5.77, -5.77, 2.04], [-5.77, -1.923, 2.04], [-9.616, -13.462, 2.04], [-1.923, -5.77, 2.04], [-1.923, -1.923, 2.04], [-5.77, -13.462, 2.04], [-5.77, -9.616, 2.04], [-9.616, -9.616, 2.04], [-5.77, -3.846, 3.4], [-5.77, 0.0, 3.4], [-9.616, -11.539, 3.4], [-1.923, -3.846, 3.4], [-1.923, 0.0, 3.4], [-5.77, -11.539, 3.4], [-5.77, -7.693, 3.4], [-9.616, -7.693, 3.4], [-3.846, -7.693, 4.76], [-3.846, -3.846, 4.76], [-3.846, 0.0, 4.76], [-7.693, -7.693, 4.76], [-7.693, -3.846, 4.76], [0.0, 0.0, 4.76], [-3.846, -11.539, 4.76], [-7.693, -11.539, 4.76], [-3.751, -5.766, 6.167], [-3.938, -1.928, 6.118], [-7.85, -13.468, 6.214], [-7.642, -5.768, 6.134], [-7.785, -1.957, 6.025], [-3.801, -13.458, 6.206], [-3.823, -9.594, 6.096], [-7.602, -9.606, 6.076], [-9.541, -9.127, 7.282], [-1.982, -2.219, 7.389], [-5.836, -13.549, 7.364], [-5.925, -1.939, 7.413], [-5.711, -9.712, 7.507], [-5.703, -5.827, 7.494], [-1.8, -5.737, 7.618], [-9.701, -13.222, 7.928], [-9.401, -10.897, 8.68], [-9.182, -7.582, 9.023], [-1.795, -0.2, 8.513], [-7.013, -0.298, 8.742], [-5.675, -11.752, 8.797], [-5.738, -7.792, 8.866], [-1.637, -3.82, 9.104], [-5.837, -3.844, 8.808], [-3.641, -12.053, 9.931], [-3.586, -7.831, 9.852], [-3.758, -3.686, 9.864], [-0.462, -1.921, 9.935], [-10.032, -14.117, 10.251], [-7.86, -10.168, 10.317], [-7.639, -14.335, 10.364], [-8.123, -5.767, 10.346], [-2.698, -10.023, 10.803], [-2.665, -1.115, 10.651], [-6.987, -7.963, 10.874], [-6.603, -12.232, 10.952], [-6.977, -3.728, 10.903], [-2.823, -5.705, 10.957], [-5.378, -1.326, 11.479], [-4.949, -14.369, 11.586], [-5.256, -9.928, 11.763], [-5.395, -5.826, 11.744], [-9.12, -12.186, 11.931], [-9.364, -7.894, 12.081], [-1.727, -3.443, 12.023], [-2.81, -1.144, 13.541], [-6.546, -12.258, 13.668], [-6.697, -7.888, 13.677], [-6.657, -3.526, 13.61], [-10.37, -14.48, 13.625], [-2.814, -10.078, 13.781], [-2.887, -5.688, 13.773], [-9.156, -12.269, 14.638], [-5.348, -10.04, 14.646], [-9.239, -7.869, 14.788], [-5.328, -1.3, 14.462], [-5.238, -14.465, 14.501], [-5.415, -5.695, 14.654], [-1.557, -3.459, 14.691], [-4.114, -7.854, 15.702], [-7.935, -5.665, 15.662], [-4.117, -3.452, 15.588], [-4.043, -12.267, 15.615], [-7.889, -10.074, 15.658], [-0.197, -1.297, 15.544], [-7.844, -14.472, 15.564], [-9.196, -12.276, 17.413], [-5.352, -10.05, 17.451], [-9.214, -7.876, 17.512], [-5.387, -1.266, 17.323], [-5.305, -14.453, 17.328], [-5.386, -5.651, 17.451], [-1.505, -3.495, 17.414], [-7.89, -14.483, 18.332], [-4.05, -12.248, 18.401], [-7.916, -10.118, 18.437], [-4.086, -3.444, 18.369], [-0.215, -1.272, 18.375], [-4.094, -7.805, 18.483], [-7.92, -5.69, 18.477]]}, "structure_relaxed_in_r2scan": {"lattice_angstrom": [[-7.693, 0.0, 0.0], [-3.846, -15.386, 0.0], [1.552, 2.592, 34.584]], "species": ["Sn", "Sn", "Sn", "Sn", "Sn", "Sn", "Sn", "Sn", "Sn", "Sn", "Sn", "Sn", "Sn", "Sn", "Ir", "Ir", "Ir", "Ir", "Ir", "Ir", "Ir", "Si", "Si", "Si", "Si", "Si", "Si", "Si", "Si", "Si", "Si", "Si", "Si", "Si", "Si", "Si", "Si", "Si", "Si", "Si", "Si", "Si", "Si", "Si", "Si", "Si", "Si", "Si", "Si", "Si", "Si", "Si", "Si", "Si", "Si", "Si", "Si", "Si", "Si", "Si", "Si", "Si", "Si", "Si", "Si", "Si", "Si", "Si", "Si", "Si", "Si", "Si", "Si", "Si", "Si", "Si", "Si", "Si", "Si", "Si", "Si", "Si", "Si", "Si", "Si", "Si", "Si", "Si", "Si", "Si", "Si", "Si", "Si", "Si", "Si", "Si", "Si", "Si", "Si", "Si", "Si", "Si", "Si", "Si", "Si", "Si", "Si", "Si", "Si", "Si", "Si", "Si", "Si", "Si", "Si", "Si", "Si", "Si", "Si", "Si", "Si", "Si", "Si", "Si", "Si", "Si", "Si", "Si", "Si", "Si", "Si", "Si", "Si", "Si", "Si", "Si", "Si", "Si", "Si", "Si", "Si", "Ir", "Si", "Si", "Si", "Si", "Ir", "Si", "Si", "Si", "Si", "Si", "Ir", "Si", "Si", "Si", "Ir", "Ir", "Ir", "Ir", "Ir", "Ir", "Sn", "Sn", "Sn", "Sn", "Sn", "Sn", "Sn", "Sn", "Sn", "Sn", "Sn", "Sn", "Sn", "Sn", "Ir", "Ir", "Ir", "Ir", "Ir", "Ir", "Ir", "Sn", "Sn", "Sn", "Sn", "Sn", "Sn", "Sn", "Sn", "Sn", "Sn", "Sn", "Sn", "Sn", "Sn", "Ir", "Ir", "Ir", "Ir", "Ir", "Ir", "Ir"], "cartesian_positions_angstrom": [[-4.303, -3.855, -15.364], [-8.209, -6.048, -15.211], [-0.492, -1.662, -15.232], [-4.325, -8.188, -15.134], [-8.214, -10.484, -15.141], [-4.36, -12.618, -15.17], [-8.139, -14.919, -15.168], [-5.599, -1.814, -13.498], [-5.61, -5.879, -13.489], [-1.866, -3.844, -13.448], [-5.662, -10.175, -13.293], [-9.442, -8.314, -13.267], [-9.517, -12.926, -13.334], [-5.587, -14.795, -13.313], [-8.311, -10.662, -12.4], [-4.475, -12.46, -12.422], [-8.186, -5.981, -12.379], [-0.481, -1.711, -12.385], [-4.402, -7.92, -12.277], [-8.252, -15.144, -12.297], [-4.358, -3.842, -12.147], [-6.891, -3.84, -11.878], [-2.925, -6.092, -11.878], [-2.916, -1.591, -11.882], [-2.917, -10.86, -11.714], [-6.775, -12.311, -11.758], [-6.712, -7.698, -11.533], [-10.562, -15.356, -11.553], [-3.825, -13.542, -10.351], [-7.663, -9.534, -10.355], [-7.696, -13.882, -10.289], [-3.833, -9.231, -10.303], [-7.767, -5.322, -10.125], [-7.766, -2.355, -10.126], [-3.929, -5.026, -9.98], [-3.923, -2.646, -9.979], [-9.598, -13.335, -8.966], [-5.741, -9.739, -8.969], [-5.744, -13.666, -8.936], [-9.584, -9.411, -8.94], [-5.835, -1.923, -8.835], [-5.836, -5.761, -8.835], [-1.959, -2.075, -8.751], [-1.963, -5.617, -8.756], [-9.626, -15.303, -7.562], [-5.777, -7.772, -7.566], [-9.584, -11.419, -7.581], [-5.741, -11.654, -7.584], [-1.909, -0.083, -7.476], [-1.907, -7.609, -7.478], [-5.828, -3.842, -7.433], [-1.941, -3.847, -7.275], [-3.863, -0.004, -6.149], [-7.669, -11.533, -6.178], [-7.669, -7.678, -6.136], [0.022, -0.014, -6.134], [-3.825, -11.546, -6.18], [-3.863, -7.688, -6.15], [-3.915, -3.846, -6.063], [-7.687, -3.847, -6.035], [-7.693, -13.462, -4.76], [-7.693, -9.616, -4.76], [-7.693, -5.77, -4.76], [-3.846, -13.462, -4.76], [-3.846, -9.616, -4.76], [-3.846, -5.77, -4.76], [-3.846, -1.923, -4.76], [-7.693, -1.923, -4.76], [-1.923, -1.923, -3.4], [-5.77, -13.462, -3.4], [-5.77, -9.616, -3.4], [-5.77, -1.923, -3.4], [-9.616, -13.462, -3.4], [-9.616, -9.616, -3.4], [-1.923, -5.77, -3.4], [-5.77, -5.77, -3.4], [-1.923, 0.0, -2.04], [-5.77, -11.539, -2.04], [-5.77, -7.693, -2.04], [-5.77, 0.0, -2.04], [-9.616, -11.539, -2.04], [-9.616, -7.693, -2.04], [-1.923, -3.846, -2.04], [-5.77, -3.846, -2.04], [-7.693, -3.846, -0.68], [0.0, 0.0, -0.68], [-3.846, -11.539, -0.68], [-3.846, -3.846, -0.68], [-3.846, 0.0, -0.68], [-7.693, -11.539, -0.68], [-7.693, -7.693, -0.68], [-3.846, -7.693, -0.68], [-7.693, -1.923, 0.68], [-3.846, -13.462, 0.68], [-3.846, -9.616, 0.68], [-3.846, -1.923, 0.68], [-7.693, -13.462, 0.68], [-7.693, -9.616, 0.68], [-7.693, -5.77, 0.68], [-3.846, -5.77, 0.68], [-5.77, -5.77, 2.04], [-5.77, -1.923, 2.04], [-9.616, -13.462, 2.04], [-1.923, -5.77, 2.04], [-1.923, -1.923, 2.04], [-5.77, -13.462, 2.04], [-5.77, -9.616, 2.04], [-9.616, -9.616, 2.04], [-5.77, -3.846, 3.4], [-5.77, 0.0, 3.4], [-9.616, -11.539, 3.4], [-1.923, -3.846, 3.4], [-1.923, 0.0, 3.4], [-5.77, -11.539, 3.4], [-5.77, -7.693, 3.4], [-9.616, -7.693, 3.4], [-3.846, -7.693, 4.76], [-3.846, -3.846, 4.76], [-3.846, 0.0, 4.76], [-7.693, -7.693, 4.76], [-7.693, -3.846, 4.76], [0.0, 0.0, 4.76], [-3.846, -11.539, 4.76], [-7.693, -11.539, 4.76], [-3.741, -5.77, 6.171], [-3.92, -1.926, 6.113], [-7.853, -13.468, 6.219], [-7.649, -5.773, 6.139], [-7.76, -1.956, 6.025], [-3.802, -13.462, 6.205], [-3.842, -9.594, 6.088], [-7.594, -9.601, 6.074], [-9.555, -9.146, 7.248], [-1.965, -2.194, 7.377], [-5.833, -13.525, 7.387], [-5.9, -1.939, 7.423], [-5.709, -9.709, 7.525], [-5.699, -5.831, 7.484], [-1.809, -5.769, 7.622], [-9.721, -13.256, 7.923], [-9.408, -10.892, 8.642], [-9.147, -7.648, 9.032], [-1.797, -0.185, 8.527], [-6.984, -0.294, 8.742], [-5.652, -11.737, 8.84], [-5.734, -7.773, 8.856], [-1.613, -3.825, 9.072], [-5.833, -3.86, 8.79], [-3.533, -12.025, 9.82], [-3.573, -7.835, 9.833], [-3.737, -3.713, 9.814], [-0.444, -1.905, 9.956], [-10.057, -14.12, 10.278], [-7.909, -10.098, 10.334], [-7.668, -14.355, 10.36], [-8.133, -5.766, 10.287], [-2.693, -9.987, 10.801], [-2.653, -1.116, 10.64], [-6.984, -7.9, 10.867], [-6.728, -12.186, 10.925], [-6.991, -3.758, 10.871], [-2.823, -5.718, 10.939], [-5.385, -1.336, 11.504], [-5.016, -14.311, 11.604], [-5.276, -9.928, 11.768], [-5.395, -5.82, 11.788], [-9.181, -12.183, 11.97], [-9.341, -7.876, 12.108], [-1.737, -3.45, 11.992], [-2.815, -1.139, 13.511], [-6.578, -12.25, 13.643], [-6.676, -7.881, 13.668], [-6.655, -3.514, 13.578], [-10.394, -14.476, 13.591], [-2.813, -10.059, 13.769], [-2.869, -5.681, 13.762], [-9.179, -12.267, 14.648], [-5.364, -10.056, 14.621], [-9.244, -7.869, 14.788], [-5.344, -1.293, 14.445], [-5.272, -14.442, 14.484], [-5.397, -5.671, 14.639], [-1.562, -3.437, 14.634], [-4.117, -7.859, 15.709], [-7.93, -5.65, 15.644], [-4.11, -3.432, 15.594], [-4.059, -12.254, 15.627], [-7.899, -10.072, 15.67], [-0.209, -1.272, 15.538], [-7.865, -14.464, 15.57], [-9.176, -12.279, 17.432], [-5.347, -10.051, 17.463], [-9.197, -7.876, 17.518], [-5.382, -1.256, 17.328], [-5.314, -14.433, 17.327], [-5.374, -5.642, 17.451], [-1.498, -3.488, 17.39], [-7.897, -14.477, 18.372], [-4.051, -12.252, 18.44], [-7.9, -10.116, 18.49], [-4.085, -3.438, 18.391], [-0.211, -1.259, 18.364], [-4.089, -7.816, 18.517], [-7.922, -5.666, 18.503]]}}, {"contact_face": "(110)", "contact_strains_percent": [4.6, -1.3], "area_angstrom2": 88.8, "formula": "Ir18Si108Sn36", "electron_barrier_eV": 0.73, "hole_barrier_eV": 0.39, "interface_energy_J_per_m2": 0.59, "k_mesh": [4, 2, 1], "largest_force_eV_per_angstrom": 0.053, "relaxation_settled": true, "thickest_mixed_layer_angstrom": 0.0, "contact_atoms": 54, "contact_atoms_over_3.6_angstrom_from_the_semiconductors": 36, "structure_from_the_learned_potential": {"lattice_angstrom": [[7.693, 0.0, 0.0], [0.0, 11.539, 0.0], [1.266, -5.78, 38.417]], "species": ["Sn", "Sn", "Sn", "Sn", "Sn", "Sn", "Ir", "Ir", "Ir", "Sn", "Sn", "Ir", "Ir", "Sn", "Sn", "Ir", "Sn", "Sn", "Si", "Si", "Si", "Si", "Si", "Si", "Si", "Si", "Si", "Si", "Si", "Si", "Si", "Si", "Si", "Si", "Si", "Si", "Si", "Si", "Si", "Si", "Si", "Si", "Si", "Si", "Si", "Si", "Si", "Si", "Si", "Si", "Si", "Si", "Si", "Si", "Si", "Si", "Si", "Si", "Si", "Si", "Si", "Si", "Si", "Si", "Si", "Si", "Si", "Si", "Si", "Si", "Si", "Si", "Si", "Si", "Si", "Si", "Si", "Si", "Si", "Si", "Si", "Si", "Si", "Si", "Si", "Si", "Si", "Si", "Si", "Si", "Si", "Si", "Si", "Si", "Si", "Si", "Si", "Si", "Si", "Si", "Si", "Si", "Si", "Si", "Si", "Si", "Si", "Si", "Si", "Si", "Si", "Si", "Si", "Si", "Si", "Si", "Si", "Si", "Si", "Si", "Si", "Si", "Si", "Si", "Si", "Si", "Sn", "Sn", "Ir", "Sn", "Sn", "Ir", "Ir", "Sn", "Sn", "Ir", "Ir", "Ir", "Sn", "Sn", "Sn", "Sn", "Sn", "Sn", "Sn", "Sn", "Sn", "Ir", "Ir", "Ir", "Sn", "Sn", "Sn", "Sn", "Sn", "Sn", "Ir", "Ir", "Ir", "Sn", "Sn", "Sn"], "cartesian_positions_angstrom": [[3.217, 10.502, -15.896], [0.634, 8.754, -15.893], [5.754, 6.747, -15.892], [5.791, 0.958, -15.894], [0.618, 2.953, -15.854], [3.234, 4.753, -15.855], [0.661, 11.549, -15.875], [3.193, 7.71, -15.874], [5.775, 3.859, -15.851], [1.949, 1.126, -13.813], [1.906, 6.585, -13.813], [4.413, 11.526, -13.7], [7.134, 7.719, -13.7], [4.671, 2.741, -13.592], [6.881, 4.965, -13.592], [1.933, 3.855, -13.51], [7.019, 10.565, -13.577], [4.531, 8.688, -13.574], [0.524, 3.874, -11.578], [3.331, 3.833, -11.577], [0.49, 7.764, -11.549], [3.363, 11.478, -11.548], [3.09, 7.715, -11.451], [0.764, 11.53, -11.452], [0.043, 1.932, -10.292], [3.812, 5.776, -10.289], [3.685, 1.905, -10.229], [0.168, 5.801, -10.227], [3.706, 9.606, -10.154], [0.147, 9.639, -10.156], [5.732, 1.917, -8.991], [5.816, 5.783, -8.987], [5.774, 9.622, -8.965], [1.862, 1.937, -8.768], [1.991, 5.765, -8.765], [1.926, 9.621, -8.661], [5.771, 3.848, -7.583], [5.75, 0.008, -7.561], [5.793, 7.696, -7.563], [1.926, 3.85, -7.426], [1.952, 7.67, -7.398], [1.898, 0.033, -7.399], [3.86, 0.008, -6.122], [3.879, 3.844, -6.132], [3.9, 7.69, -6.117], [-0.05, 0.004, -6.117], [-0.029, 3.85, -6.133], [-0.011, 7.686, -6.123], [3.846, 1.923, -4.76], [3.846, 5.77, -4.76], [3.846, 9.616, -4.76], [0.0, 1.923, -4.76], [0.0, 5.77, -4.76], [0.0, 9.616, -4.76], [5.77, 9.616, -3.4], [5.77, 1.923, -3.4], [5.77, 5.77, -3.4], [1.923, 9.616, -3.4], [1.923, 1.923, -3.4], [1.923, 5.77, -3.4], [5.77, 11.539, -2.04], [5.77, 3.846, -2.04], [5.77, 7.693, -2.04], [1.923, 11.539, -2.04], [1.923, 3.846, -2.04], [1.923, 7.693, -2.04], [0.0, 7.693, -0.68], [0.0, 0.0, -0.68], [0.0, 3.846, -0.68], [3.846, 7.693, -0.68], [3.846, 0.0, -0.68], [3.846, 3.846, -0.68], [0.0, 9.616, 0.68], [0.0, 1.923, 0.68], [0.0, 5.77, 0.68], [3.846, 9.616, 0.68], [3.846, 1.923, 0.68], [3.846, 5.77, 0.68], [1.923, 5.77, 2.04], [1.923, 9.616, 2.04], [1.923, 1.923, 2.04], [5.77, 5.77, 2.04], [5.77, 9.616, 2.04], [5.77, 1.923, 2.04], [1.923, 7.693, 3.4], [1.923, 11.539, 3.4], [1.923, 3.846, 3.4], [5.77, 7.693, 3.4], [5.77, 11.539, 3.4], [5.77, 3.846, 3.4], [3.846, 3.846, 4.76], [3.846, 7.693, 4.76], [3.846, 0.0, 4.76], [0.0, 3.846, 4.76], [0.0, 7.693, 4.76], [0.0, 0.0, 4.76], [3.875, 5.766, 6.132], [3.896, 9.612, 6.118], [3.858, 1.93, 6.124], [7.66, 5.772, 6.133], [7.678, 9.608, 6.123], [7.639, 1.926, 6.118], [1.894, 1.949, 7.398], [1.948, 9.584, 7.398], [1.921, 5.766, 7.424], [5.747, 1.923, 7.567], [5.788, 9.604, 7.565], [5.767, 5.765, 7.582], [1.922, 11.536, 8.66], [1.858, 3.853, 8.768], [1.981, 7.678, 8.766], [5.767, 11.532, 8.966], [5.727, 3.834, 8.992], [5.806, 7.693, 8.994], [0.141, 0.007, 10.153], [3.7, 11.515, 10.156], [3.68, 3.812, 10.23], [0.159, 7.712, 10.231], [0.037, 3.84, 10.292], [3.8, 7.684, 10.289], [0.752, 1.897, 11.451], [3.08, 9.623, 11.451], [3.35, 1.846, 11.55], [0.48, 9.675, 11.552], [3.318, 5.74, 11.578], [0.517, 5.783, 11.579], [4.52, 10.592, 13.575], [7.008, 0.932, 13.58], [1.919, 5.76, 13.516], [6.869, 6.874, 13.594], [4.656, 4.651, 13.594], [4.401, 1.895, 13.701], [7.123, 9.626, 13.7], [1.894, 8.491, 13.816], [1.939, 3.033, 13.819], [5.762, 5.765, 15.852], [3.181, 9.617, 15.877], [0.649, 1.917, 15.879], [3.225, 6.667, 15.858], [0.608, 4.866, 15.86], [5.777, 2.87, 15.896], [5.742, 8.664, 15.896], [0.622, 10.656, 15.897], [3.206, 0.866, 15.895], [1.918, 8.598, 18.089], [4.484, 4.755, 18.092], [7.044, 0.923, 18.109], [1.917, 5.776, 18.1], [4.472, 1.905, 18.116], [7.048, 9.623, 18.121], [7.03, 6.781, 18.089], [1.918, 2.936, 18.083], [4.472, 10.606, 18.119], [5.77, 8.599, 20.33], [0.635, 4.775, 20.301], [3.191, 0.904, 20.34], [5.755, 5.76, 20.299], [0.638, 1.939, 20.308], [3.193, 9.608, 20.321], [3.19, 6.784, 20.33], [5.757, 2.919, 20.313], [0.625, 10.626, 20.327]]}, "structure_relaxed_in_r2scan": {"lattice_angstrom": [[7.693, 0.0, 0.0], [0.0, 11.539, 0.0], [1.249, -5.778, 38.41]], "species": ["Sn", "Sn", "Sn", "Sn", "Sn", "Sn", "Ir", "Ir", "Ir", "Sn", "Sn", "Ir", "Ir", "Sn", "Sn", "Ir", "Sn", "Sn", "Si", "Si", "Si", "Si", "Si", "Si", "Si", "Si", "Si", "Si", "Si", "Si", "Si", "Si", "Si", "Si", "Si", "Si", "Si", "Si", "Si", "Si", "Si", "Si", "Si", "Si", "Si", "Si", "Si", "Si", "Si", "Si", "Si", "Si", "Si", "Si", "Si", "Si", "Si", "Si", "Si", "Si", "Si", "Si", "Si", "Si", "Si", "Si", "Si", "Si", "Si", "Si", "Si", "Si", "Si", "Si", "Si", "Si", "Si", "Si", "Si", "Si", "Si", "Si", "Si", "Si", "Si", "Si", "Si", "Si", "Si", "Si", "Si", "Si", "Si", "Si", "Si", "Si", "Si", "Si", "Si", "Si", "Si", "Si", "Si", "Si", "Si", "Si", "Si", "Si", "Si", "Si", "Si", "Si", "Si", "Si", "Si", "Si", "Si", "Si", "Si", "Si", "Si", "Si", "Si", "Si", "Si", "Si", "Sn", "Sn", "Ir", "Sn", "Sn", "Ir", "Ir", "Sn", "Sn", "Ir", "Ir", "Ir", "Sn", "Sn", "Sn", "Sn", "Sn", "Sn", "Sn", "Sn", "Sn", "Ir", "Ir", "Ir", "Sn", "Sn", "Sn", "Sn", "Sn", "Sn", "Ir", "Ir", "Ir", "Sn", "Sn", "Sn"], "cartesian_positions_angstrom": [[3.226, 10.507, -15.884], [0.636, 8.745, -15.885], [5.749, 6.743, -15.888], [5.808, 0.957, -15.884], [0.639, 2.948, -15.866], [3.23, 4.754, -15.852], [0.674, 11.542, -15.87], [3.2, 7.711, -15.885], [5.779, 3.86, -15.849], [1.938, 1.128, -13.798], [1.927, 6.597, -13.808], [4.42, 11.524, -13.695], [7.129, 7.72, -13.7], [4.686, 2.734, -13.579], [6.879, 4.968, -13.59], [1.923, 3.86, -13.496], [7.028, 10.565, -13.604], [4.53, 8.689, -13.604], [0.551, 3.868, -11.538], [3.306, 3.835, -11.542], [0.514, 7.753, -11.557], [3.337, 11.492, -11.555], [3.089, 7.705, -11.448], [0.759, 11.535, -11.443], [0.036, 1.926, -10.279], [3.809, 5.776, -10.278], [3.677, 1.904, -10.224], [0.167, 5.8, -10.225], [3.697, 9.611, -10.166], [0.148, 9.629, -10.163], [5.724, 1.922, -8.986], [5.815, 5.776, -8.986], [5.769, 9.619, -8.969], [1.859, 1.932, -8.761], [1.986, 5.767, -8.761], [1.923, 9.618, -8.659], [5.769, 3.848, -7.584], [5.746, 0.009, -7.571], [5.793, 7.69, -7.571], [1.922, 3.849, -7.424], [1.953, 7.668, -7.394], [1.893, 0.029, -7.395], [3.86, 0.007, -6.124], [3.878, 3.845, -6.133], [3.903, 7.691, -6.118], [-0.055, 0.002, -6.118], [-0.032, 3.849, -6.133], [-0.014, 7.687, -6.123], [3.846, 1.923, -4.76], [3.846, 5.77, -4.76], [3.846, 9.616, -4.76], [0.0, 1.923, -4.76], [0.0, 5.77, -4.76], [0.0, 9.616, -4.76], [5.77, 9.616, -3.4], [5.77, 1.923, -3.4], [5.77, 5.77, -3.4], [1.923, 9.616, -3.4], [1.923, 1.923, -3.4], [1.923, 5.77, -3.4], [5.77, 11.539, -2.04], [5.77, 3.846, -2.04], [5.77, 7.693, -2.04], [1.923, 11.539, -2.04], [1.923, 3.846, -2.04], [1.923, 7.693, -2.04], [0.0, 7.693, -0.68], [0.0, 0.0, -0.68], [0.0, 3.846, -0.68], [3.846, 7.693, -0.68], [3.846, 0.0, -0.68], [3.846, 3.846, -0.68], [0.0, 9.616, 0.68], [0.0, 1.923, 0.68], [0.0, 5.77, 0.68], [3.846, 9.616, 0.68], [3.846, 1.923, 0.68], [3.846, 5.77, 0.68], [1.923, 5.77, 2.04], [1.923, 9.616, 2.04], [1.923, 1.923, 2.04], [5.77, 5.77, 2.04], [5.77, 9.616, 2.04], [5.77, 1.923, 2.04], [1.923, 7.693, 3.4], [1.923, 11.539, 3.4], [1.923, 3.846, 3.4], [5.77, 7.693, 3.4], [5.77, 11.539, 3.4], [5.77, 3.846, 3.4], [3.846, 3.846, 4.76], [3.846, 7.693, 4.76], [3.846, 0.0, 4.76], [0.0, 3.846, 4.76], [0.0, 7.693, 4.76], [0.0, 0.0, 4.76], [3.879, 5.767, 6.133], [3.902, 9.614, 6.118], [3.86, 1.929, 6.123], [7.662, 5.771, 6.133], [7.678, 9.61, 6.123], [7.636, 1.925, 6.117], [1.893, 1.947, 7.394], [1.952, 9.588, 7.394], [1.924, 5.767, 7.425], [5.746, 1.924, 7.571], [5.792, 9.609, 7.571], [5.77, 5.766, 7.585], [1.923, 11.537, 8.659], [1.86, 3.848, 8.761], [1.986, 7.686, 8.76], [5.77, 11.536, 8.971], [5.724, 3.837, 8.987], [5.813, 7.694, 8.985], [0.15, 0.004, 10.166], [3.698, 11.526, 10.164], [3.679, 3.814, 10.226], [0.167, 7.712, 10.223], [0.038, 3.841, 10.278], [3.808, 7.689, 10.278], [0.756, 1.911, 11.448], [3.086, 9.619, 11.444], [3.332, 1.862, 11.558], [0.507, 9.663, 11.554], [3.29, 5.747, 11.538], [0.544, 5.782, 11.541], [4.513, 10.591, 13.604], [7.011, 0.929, 13.606], [1.924, 5.758, 13.499], [6.857, 6.881, 13.581], [4.661, 4.65, 13.592], [4.411, 1.898, 13.701], [7.12, 9.632, 13.696], [1.911, 8.49, 13.8], [1.92, 3.021, 13.81], [5.762, 5.757, 15.852], [3.175, 9.616, 15.872], [0.648, 1.907, 15.887], [3.21, 6.669, 15.868], [0.618, 4.862, 15.856], [5.792, 2.874, 15.89], [5.733, 8.66, 15.886], [0.622, 10.648, 15.886], [3.212, 0.872, 15.888], [1.925, 8.595, 18.088], [4.483, 4.765, 18.089], [7.039, 0.914, 18.108], [1.896, 5.769, 18.091], [4.483, 1.922, 18.092], [7.052, 9.602, 18.105], [7.016, 6.775, 18.084], [1.905, 2.934, 18.091], [4.477, 10.601, 18.113], [5.776, 8.604, 20.328], [0.623, 4.778, 20.3], [3.194, 0.904, 20.322], [5.741, 5.777, 20.308], [0.617, 1.917, 20.321], [3.204, 9.61, 20.322], [3.175, 6.784, 20.324], [5.755, 2.925, 20.305], [0.616, 10.613, 20.324]]}}], "notes_on_the_results": {"notes": ["the search could add or remove atoms at the chemical potentials given, as if from a reservoir, and the interface energy includes what that gained; had the two crystals been their only source, with pure elements left over, the same cells would give 0.67 J/m², or less if those elements reacted in turn"]}, "run_times": ["structure search with the learned potential PET-MAD, 4 runs (145 to 204 atoms): 424 to 1,076 s each on 16 vCPUs (AMD EPYC, Intel Xeon).", "r²SCAN relaxation in our DFT code, 3 runs (156 to 204 atoms): 141 to 155 s each on 16 vCPUs (AMD EPYC, Intel Xeon).", "r²SCAN single point in our DFT code (156 atoms): 340 s on 16 vCPUs (AMD EPYC).", "r²SCAN single point in our DFT code, 2 runs (162 to 204 atoms): 102 to 256 s each on 16 vCPUs (AMD EPYC, Intel Xeon)."]}